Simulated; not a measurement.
{"formula": "NiGa2TeO6", "space_group": "C2/c", "property": "band gap and magnetic moments under pressure", "method": {"name": "r²SCAN+U (U = 2.4 eV on Ni), from cells of slightly less and more volume with the shape and atoms relaxed, at 0 K", "program": "dft", "known_error": "In our tests of r²SCAN on nine mostly stiff crystals without moments, the gap's dE/d ln V was on average 1.0 eV from the measured one and its dE/dP 7 meV per GPa, though a soft crystal's error per GPa can be many times that, and those tests say nothing of a magnet's slopes."}, "notes": ["The slopes leave out spin–orbit coupling, which can change them.", "The remaining notes are on the crystal's structure and ground state.", "In our tests on oxides of divalent Mn or Ni, the gap in r²SCAN with a U was mostly too narrow, by up to 1.8 eV.", "r²SCAN+U can choose the wrong magnetic order, or give one to a crystal that really has none."], "values": {"gap_slope_with_pressure_meV_per_GPa": 12.2, "gap_slope_with_log_volume_eV": -1.35, "least_direct_gap_slope_with_log_volume_eV": -2.05, "log_moment_slope_with_log_volume": 0.0, "hydrostatic_bulk_modulus_GPa": 110}, "structure": {"cell": {"a": 10.397, "b": 8.547, "c": 5.471, "beta": 102.75}, "sites": [["Ni", "4e", 0, 0.0897, 0.25], ["Ga", "8f", 0.2136, 0.4002, 0.2669], ["Te", "4e", 0, 0.7159, 0.25], ["O", "8f", 0.0991, 0.1067, 0.638], ["O", "8f", 0.1169, 0.2355, 0.1027], ["O", "8f", 0.1661, 0.4288, 0.5644]], "relaxed_in": "r²SCAN+U (U = 2.4 eV on Ni)", "starting_structure": "a calculated one from the Alexandria database"}, "ground_state": {"method": "r²SCAN+U", "program": "dft", "energy_above_hull_meV_per_atom": 57, "band_gap_eV": 3.03, "band_gap_with_spin_orbit_eV": 3.01, "magnetic_order": "antiferromagnetic"}, "notes_on_the_results": {"notes": ["With 2% less and more volume (steps of 0.02 in ln V), and the shape and atoms relaxed, in the same magnetic order, the pressure changes by +2.28 and −2.13 GPa, which is a bulk modulus of 110 GPa. Each 1% of volume changes a by 0.07%, b by 0.64% and c by 0.34%, and the angles too.", "The r²SCAN+U gap changes by +29 meV when squeezed and by −25 meV when stretched, so dE/d ln V is −1.35 eV and dE/dP is 12.2 meV per GPa.", "The least direct gap changes by +44 meV when squeezed and by −38 meV when stretched, so its dE/d ln V is −2.05 eV and its dE/dP is 18.5 meV per GPa.", "The integral of the spin density's size, which is 0.20 μB per atom, changes by +0.01% when squeezed and by −0.01% when stretched, so d ln m/d ln V is 0.00."]}, "run_times": {"this_property": ["r²SCAN+U relaxation in a fixed cell, 11 runs (40 atoms, 96 k-points, spin-polarised): from 63 s (3 steps) to 2.5 min (6 steps) on 16 vCPUs (AMD EPYC), summing to 21 min.", "r²SCAN+U single point with band energies, 3 runs (40 atoms, 96 k-points, spin-polarised): from 54 s (bands at 50 k-points) to 97 s (bands at 54 k-points) on 16 vCPUs (AMD EPYC), summing to 3.6 min.", "Together these used 6.4 vCPU-hours."]}}